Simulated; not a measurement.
{"formula": "MgSc2S3", "space_group": "P-3m1", "property": "plasma frequency and Fermi velocity", "method": {"name": "r²SCAN", "program": "The DFT code and BoltzTraP2 26.3.1", "known_error": "In our tests on 28 metals, its plasma frequencies missed the measured ones by 13% in the median and were mostly too high, most of all in the magnets Fe and FeSn, at 1.7 and 2.6 times the measured."}, "notes": ["The sums over the Fermi surface are at 300 K, without spin–orbit coupling. The plasma frequency is Drude's, unscreened. All electrons are taken to have one mean free path λ, which isn't calculated. Correlations that make electrons heavier are left out."], "caution": "Some of these results are doubtful; see the notes after them.", "values": {"plasma_frequency_eV": 3.16, "rms_fermi_velocity_1e5_m_per_s": 4.14, "resistivity_times_mean_free_path_1e-16_ohm_m2": 24.1, "lowest_plasma_frequency_eV": 1.02, "highest_plasma_frequency_eV": 3.8, "resistivity_times_mean_free_path_along_best_axis_1e-16_ohm_m2": 16.6, "resistivity_times_mean_free_path_along_worst_axis_1e-16_ohm_m2": 230}, "structure": {"cell": {"a": 3.677, "c": 9.085}, "sites": [["Mg", "1a", 0, 0, 0], ["Sc", "2d", "1/3", "2/3", 0.347], ["S", "1b", 0, 0, 0.5], ["S", "2d", "1/3", "2/3", 0.8354]], "relaxed_in": "r²SCAN", "starting_structure": "a calculated one from the Open Quantum Materials Database"}, "ground_state": {"method": "r²SCAN", "program": "dft", "energy_above_hull_meV_per_atom": 23, "magnetic_order": "none"}, "notes_on_the_results": {"notes": ["The plasma frequency is 3.80 eV in the ab plane and 1.02 along c, with a root mean square of 3.16. On their own k-mesh, these sums have 0.39 states per eV and atom at the Fermi level.", "The resistivity times λ is 16.6 × 10⁻¹⁶ Ω m² in the ab plane and 230 along c, with a harmonic mean of 24.1.", "A check of the slopes at some points suggests that the interpolation makes the plasma frequency about 4% too low."]}, "run_times": {"this_property": ["r²SCAN single point with band energies, 2 runs (6 atoms, 540 k-points): 10 s (bands at 91 k-points) and 12 s (bands at 202 k-points) on 4 vCPUs (AMD EPYC).", "r²SCAN single point with band energies, 13 runs (6 atoms, 540 k-points): from 7 s (bands at 320 k-points) to 27 s (bands at 3,055 k-points) on 16 vCPUs (AMD EPYC), summing to 3.1 min.", "BoltzTraP2, band interpolation and Boltzmann transport, 4 runs (6 atoms, 3 bands): from 5 s (202 irreducible k-points) to 12 s (1,429 irreducible k-points) on 4 vCPUs (Intel Xeon), summing to 28 s.", "BoltzTraP2, band interpolation and Boltzmann transport, 2 runs (6 atoms, 3 bands): 2.3 min (3,923 irreducible k-points) and 9.7 min (12,219 irreducible k-points) on 32 vCPUs (AMD EPYC).", "Together these used 7.3 vCPU-hours."]}}